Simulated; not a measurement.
{"formula": "MgTiNi2", "space_group": "P4/mmm", "property": "orbital make-up of the electronic states", "method": {"name": "r²SCAN, with Löwdin's projections of the states", "program": "our DFT code", "known_error": "In our tests on 61 crystals, our DFT code and VASP agreed within 0.05 eV on a centre and 1 point on a share nine times in ten, but another choice of orbitals often changes a share by 10 to 60% of itself, and typically moves a centre by 0.1 eV, or by 0.3 for an early metal's d and 0.7 for a metal's p."}, "notes": ["Our DFT code projects the states on free atoms' orbitals, made orthogonal by Löwdin's method, and our own script averages over energy, so counts and shares are approximate.", "A shell's centre is the mean energy of the middle 80% of its filled states, over all its element's atoms, and its marks are the means around their 10% and 90% points. Its count includes its share of the bonds, so a formally empty shell has one too.", "Energies are from the Fermi level, and states are counted down to −12 eV, or −17 for Ti 3d. A shell may have gaps between its marks, so its centre is a mean and needn't be a level. Weight in a distant band can pull a mark far out, and the centre too.", "Densities of states are of both spins, and are converged to about 5%, except beside narrow peaks and in dips. Those at the Fermi level are averaged over about 0.1 eV, so beside a steep edge they take in its tail.", "The rest of the states lies in shells that aren't named, such as most elements' outer s, or in no orbital, as between the atoms. Most metals' empty p shells aren't projected on, so their neighbours' counts and shares take in part of that weight."], "caution": "The crystal's structure or ground state is in some doubt; see the notes after the results.", "values": {"filled_shells": {"Ti 3d": {"electrons_per_atom": 3.0, "centre_eV": -2.54, "lower_mark_eV": -4.1, "upper_mark_eV": -0.5}, "Ni 3d": {"electrons_per_atom": 8.9, "centre_eV": -2.21, "lower_mark_eV": -3.3, "upper_mark_eV": -1.2}}, "states_at_the_fermi_level_per_eV_per_atom": 0.72, "mean_states_per_eV_per_atom_in_ranges_from_the_fermi_level": {"−1.5 to 0 eV": 0.68, "−0.3 to 0 eV": 0.73, "0 to 0.3 eV": 0.73, "0 to 1.5 eV": 0.75}, "shares_at_the_fermi_level_percent": {"Ni 3d": 40, "Ti 3d": 32, "the rest": 28}, "states_at_the_fermi_level_per_eV_per_atom_of_its_element": {"Ti 3d": 0.92, "Ni 3d": 0.57}}, "structure": {"cell": {"a": 2.988, "c": 6.196}, "sites": [["Mg", "1a", 0, 0, 0], ["Ti", "1b", 0, 0, 0.5], ["Ni", "2h", 0.5, 0.5, 0.282]], "relaxed_in": "r²SCAN", "starting_structure": "a calculated one from the Alexandria database"}, "ground_state": {"method": "r²SCAN", "program": "our DFT code", "energy_above_hull_meV_per_atom": 38, "magnetic_order": "none"}, "notes_on_the_results": {"notes": ["Within 1.5 eV of the Fermi level the density of states, per eV and atom and averaged over about 0.1 eV, is highest (2.29) at the lower end of that range. Within 1.5 eV of the Fermi level it is lowest (0.36) at −0.80 eV.", "The remaining notes are on the crystal's structure and ground state.", "Learned potentials relaxed some other structures of this formula and put them higher, and DFT didn't calculate them, so one may still be lower."]}, "run_times": {"this_property": ["Our DFT code, r²SCAN single point with density of states (4 atoms, 864 k-points, 5,324-point k-mesh for the density of states): 21 s on 4 vCPUs (AMD EPYC)."]}}